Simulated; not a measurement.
{"series": "cyclo[C(CH2CH2)CH(O)CHCHCHCH]*, on the clean faces of conductors", "what_changes": "the face", "about": "These values are gathered from the members' own records, and the series may have further members that aren't given here. A pair of members is compared in the methods that have both. The methods disagree on it if two put it in opposite orders, each by more than any stated margin, and it's otherwise too close to tell if one is within that margin. Signs are counted likewise. A percentage is null where the mean size is within the margin. Agreement between methods doesn't show that they're right.", "quantities": [{"quantity": "the energy of 8 CH4(g) + H2O(g) → cyclo[C(CH2CH2)CH(O)CHCHCHCH]* + 12.5 H2(g), in eV", "methods_and_checks": ["Plane-wave PAW DFT. rev-vdW-DF2 made the structures and vibrations, from starts that learned potentials proposed, and r²SCAN+rVV10, optB88-vdW and RPBE are single points on those structures. optB88-vdW is close kin to rev-vdW-DF2, so their agreement shows little, and RPBE has no dispersion, so it binds large fragments too weakly. A star marks what is adsorbed. Each fragment is alone in its cell on a clean face, where a film that grows is crowded and rough. Energies are electronic, with no zero-point energy unless they say so. Against 9 binding energies of H, O and small molecules on Ru, Rh and Ir, derived from measurements, the mean absolute error was 0.33 eV (29% of the mean size) in rev-vdW-DF2, 0.49 (43%) in r²SCAN+rVV10, 0.33 (29%) in optB88-vdW and 0.29 (25%) in RPBE. In rev-vdW-DF2, all of them were too strong. RPBE's error is mostly that of NH₃ and two alkanes, which it binds too weakly or not at all. In rev-vdW-DF2, 7 differences between them of over 0.2 eV (0.61 on average) were 25% off, and 100% had the right sign. So rev-vdW-DF2 missed our pass mark (0.2 eV and 25%, with differences under 50% off and 85% right in sign). Trends between faces are barely tested. No measured case had a halogen, a precursor or a large ligand, or was on Mo or a compound."], "members": [{"member": "Ru(10-11)", "rev-vdW-DF2": 5.55, "r²SCAN+rVV10": 6.2, "optB88-vdW": 5.7, "RPBE": 9.36}, {"member": "Ru(10-15)", "rev-vdW-DF2": 5.76, "r²SCAN+rVV10": 6.46, "optB88-vdW": 5.77, "RPBE": 9.25}], "agreement": {"margin": 0.05, "all methods but RPBE": {"on_each_member's_sign": {"agree": 2, "disagree": 0}, "on_each_pair's_order": {"agree": 1, "disagree": 0}}, "all methods": {"on_each_member's_sign": {"agree": 2, "disagree": 0}, "on_each_pair's_order": {"agree": 0, "disagree": 1}}, "r²SCAN+rVV10 against rev-vdW-DF2": {"on_each_member's_sign": {"agree": 2, "disagree": 0}, "on_each_pair's_order": {"agree": 1, "disagree": 0}, "mean_difference": 0.675, "mean_absolute_difference_as_percent_of_the_mean_size": 11.9, "mean_absolute_difference_in_changes_between_members_as_percent_of_their_mean_size": 23.8}, "optB88-vdW against rev-vdW-DF2": {"on_each_member's_sign": {"agree": 2, "disagree": 0}, "on_each_pair's_order": {"agree": 1, "disagree": 0}, "mean_difference": 0.08, "mean_absolute_difference_as_percent_of_the_mean_size": 1.4, "mean_absolute_difference_in_changes_between_members_as_percent_of_their_mean_size": 66.7}, "RPBE against rev-vdW-DF2": {"on_each_member's_sign": {"agree": 2, "disagree": 0}, "on_each_pair's_order": {"agree": 0, "disagree": 1}, "mean_difference": 3.65, "mean_absolute_difference_as_percent_of_the_mean_size": 64.5, "mean_absolute_difference_in_changes_between_members_as_percent_of_their_mean_size": 152.4}}}]}